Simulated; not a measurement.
{"formula": "AuF3", "space_group": "R-3c", "property": "band gap", "method": {"name": "HSE06, without phonons or spin–orbit coupling, but for the values that name the coupling", "program": "dft", "known_error": "We have no test on such magnets, and in our tests on 44 magnetic insulators of 3d metals HSE06 missed the measured gap by 0.7 eV on average."}, "notes": ["That is with the moments along c, and is only an estimate, since a magnet's band edges may be other states in the two methods.", "Coordinates of k are in the reciprocal axes of the conventional cell.", "The remaining notes are on the crystal's structure and ground state.", "r²SCAN can choose the wrong magnetic order, or give one to a crystal that really has none."], "values": {"band_gap_eV": 1.56, "gap_type": "indirect", "valence_top_at": "zone-boundary point k = (0.5, 0, 0.5)", "conduction_bottom_at": "zone-boundary point k = (0, 0.5, 1)", "least_direct_gap_eV": 2.28, "least_direct_gap_at": "zone-boundary point k = (0.5, 0, 0.5)", "band_gap_with_spin_orbit_eV": 1.5, "sizes_of_the_largest_moments_within_atomic_spheres_μB": {"Au": 0.85}}, "structure": {"cell": {"a": 5.75, "c": 14.425}, "sites": [["Au", "6b", 0, 0, 0], ["F", "18e", 0.4402, 0, 0.25]], "relaxed_in": "r²SCAN", "starting_structure": "a calculated one from the Alexandria database"}, "ground_state": {"method": "r²SCAN", "program": "dft", "energy_above_hull_meV_per_atom": 115, "band_gap_eV": 0.24, "band_gap_with_spin_orbit_eV": 0.18, "magnetic_order": "antiferromagnetic"}, "notes_on_the_results": {"notes": ["The gap with spin–orbit coupling is HSE06's, less the 0.06 eV that the coupling takes from the gap in r²SCAN on this structure.", "The remaining notes are on the crystal's structure and ground state.", "The crystal lies 115 meV per atom above another structure of this formula, one from the Materials Project in space group P6_122."]}, "run_times": {"this_property": ["HSE06 single point with band energies, 4 runs (8 atoms, 4×4×4 k-mesh, spin-polarised): from 21 s (bands at 5 k-points) to 38 s (bands at 15 k-points) on 16 vCPUs (AMD EPYC), summing to 1.8 min."]}}